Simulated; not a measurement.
{"formula": "KLi2As", "space_group": "Pmmn", "property": "quasiparticle band gap", "method": {"name": "G₀W₀ from r²SCAN, without phonons or spin–orbit coupling, but for the values that name the coupling", "program": "dft", "known_error": "In our tests on 44 semiconductors without heavy atoms, none an oxide, G₀W₀ from r²SCAN missed the measured band gap by 0.15 eV on average, and was more often too wide."}, "notes": ["For the gap with spin–orbit coupling, each band edge is moved as the coupling moves it in r²SCAN.", "The DFT code gives the quasiparticle levels, and our own scripts extrapolate them in plane waves and k-points and interpolate them onto a denser mesh of k-points.", "Coordinates of k are in the reciprocal axes of the conventional cell."], "caution": "Some of these results are doubtful; see the notes after them.", "values": {"band_gap_eV": 1.91, "gap_type": "direct, or nearly so", "valence_top_at": "Γ", "conduction_bottom_at": "Γ", "least_direct_gap_eV": 1.91, "numerical_error_eV": 0.06, "quasiparticle_weight_at_valence_top": 0.75, "quasiparticle_weight_at_conduction_bottom": 0.79, "gap_between_the_same_states_in_r²SCAN_eV": 1.2, "gap_between_the_same_states_with_bare_exchange_eV": 5.9, "band_gap_with_spin_orbit_eV": 1.9, "least_direct_gap_with_spin_orbit_eV": 1.9}, "structure": {"origin_choice": 2, "cell": {"a": 4.444, "b": 6.676, "c": 6.271}, "sites": [["K", "2a", 0.25, 0.25, 0.0989], ["Li", "4e", 0.25, 0.0546, 0.596], ["As", "2b", 0.25, 0.75, 0.3385]], "relaxed_in": "r²SCAN", "starting_structure": "a calculated one from the Materials Project"}, "ground_state": {"method": "r²SCAN", "program": "dft", "energy_above_hull_meV_per_atom": 0, "band_gap_eV": 1.2, "magnetic_order": "none"}, "notes_on_the_results": {"notes": ["Other k-points, in another valley or along a flat band, lie so near an edge in energy that whether the gap is direct is too close to tell. Taken at face value, the valence band is 0.03 eV lower at a point near k = (0, 0, 0.25) than at Γ.", "On 96 k-points, with the screening and the empty bands cut off at 100 eV, G₀W₀'s gap is an unconverged 1.78 eV. Extrapolating the mesh, from 32 and 96 points, changes that by 0.00 eV. Extrapolating the basis, by runs with harder PAW files and cutoffs of up to 260 eV on a coarser mesh, and by a remainder that is fitted to higher cutoffs in small cells, changes it by +0.13 eV. The numerical error is about ±0.06 eV, mostly from the basis.", "Spin–orbit coupling changes r²SCAN's gap by under 0.02 eV."]}, "run_times": {"this_property": ["G₀W₀@r²SCAN quasiparticle energies with their ground state, 5 runs (8 atoms): from 8 s (2 k-points, 453 bands, 100 eV screening cutoff) to 34 s (2 k-points, 1,801 bands, 260 eV screening cutoff) on 4 vCPUs (Intel Xeon), summing to 99 s.", "G₀W₀@r²SCAN quasiparticle energies with their ground state (8 atoms, 96 k-points, 453 bands, 100 eV screening cutoff): 27 s on 16 vCPUs (AMD EPYC).", "r²SCAN single point with band energies (8 atoms, 48 k-points, bands at 30 k-points): 6 s on 4 vCPUs (Intel Xeon 6975P-C).", "r²SCAN+SOC single point with band energies (8 atoms, 48 k-points, with a search for the band edges over many further k-points): 21 s on 4 vCPUs (Intel Xeon Platinum 8488C).", "Together these used 16 vCPU-minutes."]}}